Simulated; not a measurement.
{"formula": "Ru5Rh4", "space_group": "I4/mmm", "property": "orbital make-up of the electronic states", "method": {"name": "r²SCAN, with Löwdin's projections of the states", "program": "our DFT code", "known_error": "In our tests on 61 crystals, our DFT code and VASP agreed within 0.05 eV on a centre and 1 point on a share nine times in ten, but another choice of orbitals often changes a share by 10 to 60% of itself, and typically moves a centre by 0.1 eV, or by 0.3 for an early metal's d and 0.7 for a metal's p."}, "notes": ["Our DFT code projects the states on free atoms' orbitals, made orthogonal by Löwdin's method, and our own script averages over energy, so counts and shares are approximate.", "A shell's centre is the mean energy of the middle 80% of its filled states, over all its element's atoms, and its marks are the means around their 10% and 90% points. Its count includes its share of the bonds, so a formally empty shell has one too.", "Energies are from the Fermi level, and states are counted down to −12 eV. A shell may have gaps between its marks, so its centre is a mean and needn't be a level. Weight in a distant band can pull a mark far out, and the centre too.", "Densities of states are of both spins, and are converged to about 5%, except beside narrow peaks and in dips. Those at the Fermi level are averaged over about 0.1 eV, so beside a steep edge they take in its tail.", "The rest of the states lies in shells that aren't named, such as most elements' outer s, or in no orbital, as between the atoms. Most metals' empty p shells aren't projected on, so their neighbours' counts and shares take in part of that weight."], "structure": {"cell": {"a": 8.038, "c": 3.791}, "sites": [["Ru", "2a", 0, 0, 0], ["Ru", "8h", 0.3354, 0.3354, 0], ["Rh", "8i", 0.3288, 0, 0]], "relaxed_in": "r²SCAN", "starting_structure": "a calculated one from the Alexandria database"}, "values": {"filled_shells": {"Ru 4d": {"electrons_per_atom": 7.1, "centre_eV": -3.16, "lower_mark_eV": -5.6, "upper_mark_eV": -0.7}, "Rh 4d": {"electrons_per_atom": 8.1, "centre_eV": -3.16, "lower_mark_eV": -5.5, "upper_mark_eV": -0.8}}, "states_at_the_fermi_level_per_eV_per_atom": 0.87, "mean_states_per_eV_per_atom_in_ranges_from_the_fermi_level": {"−1.5 to 0 eV": 1.19, "−0.3 to 0 eV": 1.04, "0 to 0.3 eV": 0.88, "0 to 1.5 eV": 1.22}, "shares_at_the_fermi_level_percent": {"Ru 4d": 54, "Rh 4d": 39, "the rest": 7}, "states_at_the_fermi_level_per_eV_per_atom_of_its_element": {"Ru 4d": 0.85, "Rh 4d": 0.76}}, "ground_state": {"method": "r²SCAN", "program": "our DFT code", "energy_above_hull_meV_per_atom": 42, "magnetic_order": "none"}, "notes_on_the_results": {"notes": ["Within 1.5 eV of the Fermi level the density of states, per eV and atom and averaged over about 0.1 eV, is highest (1.82) at +1.15 eV. Within 1.5 eV of the Fermi level it is lowest (0.84) at +0.15 eV."]}, "run_times": {"this_property": ["Our DFT code, r²SCAN single point with density of states (9 atoms, 10×10×10 k-mesh, 19×19×19 k-mesh for the density of states): 33 s on 16 vCPUs (AMD EPYC)."]}}